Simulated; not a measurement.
{"formula": "Zn2Ge3O8", "space_group": "C2/m", "property": "orbital make-up of the electronic states", "method": {"name": "r²SCAN, with Löwdin's projections of the states", "program": "our DFT code", "known_error": "In our tests on 61 crystals, our DFT code and VASP agreed within 0.05 eV on a centre and 1 point on a share nine times in ten, but another choice of orbitals often changes a share by 10 to 60% of itself, and typically moves a centre by 0.1 eV, or by 0.3 for an early metal's d and 0.7 for a metal's p."}, "notes": ["Our DFT code projects the states on free atoms' orbitals, made orthogonal by Löwdin's method, and our own script averages over energy, so counts and shares are approximate.", "A shell's centre is the mean energy of the middle 80% of its filled states, over all its element's atoms, and its marks are the means around their 10% and 90% points. Its count includes its share of the bonds, so a formally empty shell has one too.", "What a shell has below the lowest energy that is counted, as in the 2s bands of N, O and F, is left out, so its count can be short.", "In our tests against measurement (in arXiv:1505.05245 and arXiv:2007.11150), r²SCAN put the d states of Zn and Cd 1.6 to 3.2 eV too high.", "Energies are from the valence-band top, and states are counted down to −12 eV, or −17 for Zn 3d and Ge 4s. A shell may have gaps between its marks, so its centre is a mean and needn't be a level. Weight in a distant band can pull a mark far out, and the centre too.", "The shares of the highest filled and the lowest empty state are means over any states that are degenerate with them. Those within 0.3 eV can differ, since a flatter band nearby can outweigh that state.", "The remaining notes are on the crystal's structure and ground state.", "The gap in r²SCAN is typically 20 to 30% too narrow, by our tests."], "caution": "Some of these results are doubtful; see the notes after them.", "values": {"filled_shells": {"Zn 3d": {"electrons_per_atom": 9.9, "centre_eV": -4.26, "lower_mark_eV": -5.4, "upper_mark_eV": -2.3}, "Ge 4s": {"electrons_per_atom": 0.6, "centre_eV": -7.93, "lower_mark_eV": -8.8, "upper_mark_eV": -5.4}, "Ge 4p": {"electrons_per_atom": 0.9, "centre_eV": -4.84, "lower_mark_eV": -6.4, "upper_mark_eV": -2.7}, "O 2p": {"electrons_per_atom": 5.1, "centre_eV": -3.11, "lower_mark_eV": -6.7, "upper_mark_eV": -0.8}}, "shares_within_0.3_eV_of_the_valence_band_top_percent": {"O 2p": 84, "Zn 3d": 15, "the rest": 1}, "shares_within_0.3_eV_of_the_conduction_band_bottom_percent": {"Ge 4s": 31, "O 2p": 9, "Ge 4p": 1, "the rest": 60}, "shares_of_the_highest_filled_state_percent": {"O 2p": 84, "Zn 3d": 15, "the rest": 1}, "shares_of_the_lowest_empty_state_percent": {"Ge 4s": 31, "O 2p": 5, "the rest": 63}}, "structure": {"cell": {"a": 9.794, "b": 5.693, "c": 4.926, "beta": 101.47}, "sites": [["Zn", "4i", 0.2929, 0, 0.9027], ["Ge", "2a", 0, 0, 0], ["Ge", "4h", 0, 0.2578, 0.5], ["O", "4i", 0.0993, 0, 0.3664], ["O", "4i", 0.3944, 0, 0.6006], ["O", "8j", 0.1137, 0.2261, 0.8645]], "relaxed_in": "r²SCAN", "starting_structure": "a calculated one from the Alexandria database"}, "ground_state": {"method": "r²SCAN", "program": "our DFT code", "energy_above_hull_meV_per_atom": 34, "magnetic_order": "none"}, "notes_on_the_results": {"notes": ["The rest of the states lies in shells that aren't named, such as most elements' outer s, or in no orbital, as between the atoms. At the conduction-band bottom it is so large that the named shells are a poor description. Most metals' empty p shells aren't projected on, so their neighbours' counts and shares take in part of that weight.", "The remaining notes are on the crystal's structure and ground state.", "Another structure of this formula, one from the Materials Project in space group P4_332, lies 28 meV per atom below the crystal."]}, "run_times": {"this_property": ["Our DFT code, r²SCAN single point with density of states (13 atoms, 5×5×5 k-mesh, 12×12×12 k-mesh for the density of states): 16 s on 16 vCPUs (AMD EPYC)."]}}